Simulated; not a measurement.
{"formula": "EuAg2GeSe4", "space_group": "I222", "property": "refractive index and optical absorption", "method": {"name": "r²SCAN+rVV10 by independent particles, moved to HSE06's gap, without excitons, local fields, phonons or spin–orbit coupling", "program": "dft", "known_error": "Our tests don't cover a spectrum that fails its checks."}, "notes": ["The remaining notes are on the crystal's structure and ground state.", "r²SCAN can make the volume of a compound of divalent Eu 5% too small.", "r²SCAN puts europium's filled 4f states too high, so the real gap may be much wider than r²SCAN's.", "r²SCAN+rVV10 can choose the wrong magnetic order, or give one to a crystal that really has none."], "caution": "Some of these results are doubtful; see the notes after them.", "structure": {"cell": {"a": 7.131, "b": 7.131, "c": 7.742}, "sites": [["Ag", "4i", 0, 0, 0.3098], ["Eu", "2b", 0.5, 0, 0], ["Ge", "2d", 0, 0.5, 0], ["Se", "8k", 0.1927, 0.3048, 0.8288]], "relaxed_in": "r²SCAN+rVV10", "starting_structure": "a calculated one from the Alexandria database"}, "values": {"refractive_index_at_589_nm": null, "onset_of_direct_absorption_at_1_per_μm_eV": null}, "ground_state": {"method": "r²SCAN+rVV10", "program": "dft", "energy_above_hull_meV_per_atom": 6, "magnetic_order": "antiferromagnetic"}, "notes_on_the_results": {"notes": ["The unshifted direct gap is under 0.15 eV. The dipoles grow as one over that gap, and a shift doesn't shrink them, so the absorption near the edge can be far too high. So none of the figures in these notes is given as a value.", "Optical spectrum by independent particles, in the DFT code with r²SCAN+rVV10, without excitons, local fields, phonons or spin–orbit coupling. Every transition is moved up by 0.49 eV, which makes the least direct gap 0.64 eV, as in HSE06. That is also its band gap.", "The transition across r²SCAN+rVV10's least direct gap is weak: its Kane energy 2|p|²/m is 0.03 eV, as a mean over polarisations (0.00 along a, 0.00 along b and 0.09 along c). That is summed over the 2 transitions within about 0.03 eV of the lowest. The first one at that point whose mean Kane energy is 1 eV or more lies 1.90 eV higher.", "Averaged over polarisations, absorption reaches 1 per μm (10⁴ cm⁻¹) at 0.95 eV, which is 0.31 eV above the band gap of 0.64 eV, and 10 per μm at 2.63 eV. At 589 nm (2.10 eV) it is 5.9 per μm. Direct absorption that is under 1 per μm, but can still matter in a thick piece, begins at the least direct gap of 0.64 eV.", "Some polarisation reaches 1 per μm at 0.90 eV, and at 1.05 eV all of them do, a spread of 0.15 eV. By axis, it is first reached at 0.95 eV along a, 1.05 eV along b and 0.90 eV along c.", "Up to 8 eV, the mean ε₂, smoothed by 0.1 eV, has peaks of 2.6 at 1.5 eV, 7.7 at 3.3 eV, 9.0 at 4.5 eV and 9.4 at 6.2 eV.", "With the ions held, the mean permittivity is 8.53 in the static limit, for a long-wave index of 2.92 and a birefringence of 0.250. At 589 nm the mean refractive index is 3.04 (3.15 along a, 3.14 along b and 2.83 along c), with a birefringence of 0.313. That photon's energy lies above the direct gap, so the index there is the real part of a complex one, and can change fast with the wavelength. The mean index rises by 0.3381 from 656 to 486 nm, for an Abbe number of 6.0, which doesn't count, since the crystal absorbs at or near those wavelengths.", "Sunlight (AM1.5G) offers 61.1 mA/cm² above the band gap of 0.64 eV, of which a film 500 nm thick on a mirror, with no reflection at its front, absorbs 49.2. With only the radiative loss of a perfect absorber with that gap, the film's efficiency would be 16.4%.", "The shift exceeds the gap that it corrects, so the strength of the absorption near the edge is uncertain. In a magnet one shift for all transitions is crude, and those within an ion's own shell, which colour many such crystals, are missing. r²SCAN+rVV10 misplaces the f levels of Eu, so the transitions from or to them are unreliable."]}, "run_times": {"this_property": ["HSE06 single point with band energies, 3 runs (16 atoms, 3×3×3 k-mesh, spin-polarised): from 74 s (bands at 7 k-points) to 3.7 min (bands at 8 k-points) on 16 vCPUs, summing to 8.4 min.", "PBEsol+U single point, 2 runs (16 atoms, 8 k-points, spin-polarised): 15 to 19 s each on 4 vCPUs (Intel Xeon).", "PBEsol+U search for the lowest filling of the orbitals (16 atoms, 8 k-points, spin-polarised, light settings): 20 s on 4 vCPUs (Intel Xeon).", "r²SCAN+rVV10 single point with independent-particle optics (16 atoms, 96 k-points, 48-point k-mesh for the optics, 229 bands, k·p interpolation between the k-points, spin-polarised): 2.4 min on 16 vCPUs (Intel Xeon).", "r²SCAN+rVV10 single point with independent-particle optics (16 atoms, 96 k-points, 1 k-point for the optics, 45 empty bands, spin-polarised): 92 s on 16 vCPUs (Intel Xeon).", "Together these used 3.3 vCPU-hours."]}}